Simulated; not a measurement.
{"step": "SiF* + H* → HF* + Si*", "face": "tetragonal MoSi₂(112)", "about": "Part of a network of reactions for the thermal atomic layer deposition of MoSi2 on itself. The slab was cut from the crystal at rev-vdW-DF2's lattice (a = 3.215, c = 7.867 Å), and is 8.3 Å thick, with its lowest 57% of atoms held and Si outermost. In rev-vdW-DF2 it had the lowest surface energy of 19 endings of 9 low-index faces that aren't polar, each in its smallest cell, at chemical potentials midway between those of the film's equilibria with its two neighbouring solids. In rev-vdW-DF2's tests of this slab with Cl, CO and an adatom, a finer k-mesh than the energies' moved an energy of adsorption by up to 0.02 eV (1.8%), a wider cell (where the site was the same) by 0.03 eV (2.3%), and more held layers by 0.09 eV (7.4%), where the percentages are of those energies' mean size. Its outer atoms shift off their symmetric places, in patterns that lie within 0.02 eV a cell of one another. The film is taken to be this form of the crystal, though it may grow in another, or be amorphous.", "method": "Plane-wave PAW DFT in our DFT code. rev-vdW-DF2 made the structures and vibrations, from starts that learned potentials proposed, and r²SCAN+rVV10, optB88-vdW and RPBE are single points on those structures. optB88-vdW is close kin to rev-vdW-DF2, so their agreement shows little, and RPBE has no dispersion, so it binds large fragments too weakly. A star marks what is adsorbed. Each fragment is alone in its cell on a clean face, where a film that grows is crowded and rough. Energies are electronic, with no zero-point energy unless they say so. The slab is Mo24Si60, with its lowest 48 atoms held, in a cell of 1.24 nm² by 25 Å, with a dipole correction. Its k-mesh is 2×2 shifted for structures and 3×3 for energies, which are extrapolated from a Gaussian smearing of 0.2 eV. Each energy had a search for lower electronic states. rev-vdW-DF2's also tested for a magnet, and the other methods have spin only where it found one. Wavenumbers are with the slab held still, so by the reduced mass the stretch of a bond to one of its atoms is too low, by up to about half where that atom is much the lighter. Reactants and products are each at their lowest found, and apart, from runs that aren't among those timed here. Atoms count as bonded within 1.22 times the sum of their covalent radii plus 0.1 Å, and hollows of different stacking aren't told apart.", "search": "The learned potential PET-MAD began 18 scans and 40 guesses with the bonds half made, and refined the lowest, which it also tried at 24 other places. Another learned potential climbed from 32 copies of the lowest tops. DFT tried 3 of the lowest paths, and a lower one may exist. Moves between sites and conformers are taken to be faster than the step. One calculator jumped between all these structures, which is the likely cause of any warning on its trajectory's energy.", "known_errors": ["Against 15 barriers of small molecules on Ru, Rh, Ir and NiAl, derived from measurements (three are those of functionals that match molecular beams, one of them RPBE), the mean absolute error was 0.41 eV (46% of the mean size) in rev-vdW-DF2, 0.50 (55%) in r²SCAN+rVV10, 0.35 (39%) in optB88-vdW and 0.16 (18%) in RPBE. On average rev-vdW-DF2 put the 7 from the gas 0.56 eV (77%) too low, the 5 splittings on the surface 0.29 eV (31%) too low and the 3 recombinations 0.28 eV (22%) too high. In rev-vdW-DF2, 29 differences between them of over 0.2 eV (0.87 on average) were 58% off, and 86% had the right sign. So rev-vdW-DF2 missed our pass mark (0.2 eV and 25%, with differences under 50% off and 85% right in sign). RPBE met it. Trends between faces are barely tested. No measured case had a halogen, a precursor or a large ligand, or was on Mo or a silicide.", "A random 162 steps were searched again on PET-MAD alone, about three times as hard and from another seed. In rev-vdW-DF2 its top was over 0.1 eV lower (about 14% of a typical barrier) in 24, and that much higher in 11. Only 10 of the lower ones were converged saddles that lead to the products, and those were at most 0.5 eV lower.", "As a test of the program alone, VASP made r²SCAN+rVV10 single points on the same structures for 1099 steps of smaller fragments without spin. Its barriers differed from our DFT code's by a mean 0.004 eV (0.6% of their mean size), and by at most 0.03."], "outcome": "The top is a saddle that was converged on DFT's forces, with a negative curvature along its mode. DFT relaxations from its two sides gave the structures before and after it. Those could stop at 0.05 eV/Å, so either may be a shelf and no true minimum.", "top_above_the_reactants_eV": {"rev-vdW-DF2": 1.99, "r²SCAN+rVV10": 2.33, "optB88-vdW": 1.96, "RPBE": 2.0, "range": "0.37 eV, 18% of their mean size (0.37 eV without RPBE)"}, "reaction_energy_eV": {"rev-vdW-DF2": 1.35, "r²SCAN+rVV10": 1.6, "optB88-vdW": 1.41, "RPBE": 1.27, "range": "0.33 eV, 23% of their mean size (0.25 eV without RPBE)", "signs": "agree"}, "rates": {"about": "By transition-state theory, at kT/h over the highest in free energy of the top and the two sides, with no tunnelling, diffusion or count of equivalent paths. Where two fragments meet, a constant is per site, and is to be multiplied by both coverages. The adsorbate's atoms vibrate harmonically on a rigid slab, with imaginary modes and those under 50 cm⁻¹ raised to that, which understates the entropy of what is loosely bound.", "°C": [200, 300, 400], "forward": {"rev-vdW-DF2_zero_point_change_to_the_top_eV": -0.03, "rev-vdW-DF2_prefactor_over_the_top_at_300_°C_per_s": "1.3e+13", "log10_rate_constant_per_s": {"rev-vdW-DF2": [-7.9, -4.2, -1.6], "r²SCAN+rVV10": [-11.4, -7.1, -4.1], "optB88-vdW": [-7.6, -3.9, -1.3], "RPBE": [-8.0, -4.2, -1.6], "range": [3.8, 3.2, 2.8], "range_without_RPBE": [3.8, 3.2, 2.8]}}, "backward": {"rev-vdW-DF2_zero_point_change_to_the_top_eV": -0.04, "rev-vdW-DF2_prefactor_over_the_top_at_300_°C_per_s": "3.4e+11", "log10_rate_constant_per_s": {"rev-vdW-DF2": [5.2, 6.3, 7.0], "r²SCAN+rVV10": [4.2, 5.5, 6.3], "optB88-vdW": [6.1, 7.0, 7.7], "RPBE": [4.2, 5.4, 6.3], "range": [1.9, 1.6, 1.4], "range_without_RPBE": [1.9, 1.5, 1.4]}}}, "in_rev-vdW-DF2": {"apart": {"SiF*": "Si to 1 Mo and 4 Si", "H*": "H to 1 Si", "HF*": "no bond to the slab", "Si*": "Si to 1 Mo and 4 Si"}, "along_the_path": {"before": {"eV_against_the_top_on_the_structures_mesh": -1.56, "parting_F1–Si2_Å": 1.63, "forming_F1–H3_Å": 2.66, "bonded": "Si to 2 Si; H to 1 Si"}, "top": {"eV_against_the_top_on_the_structures_mesh": 0.0, "parting_F1–Si2_Å": 2.17, "forming_F1–H3_Å": 1.02, "bonded": "Si to 2 Si"}, "after": {"eV_against_the_top_on_the_structures_mesh": -0.44, "parting_F1–Si2_Å": 3.52, "forming_F1–H3_Å": 0.95, "bonded": "Si to 1 Mo and 2 Si"}}, "at_the_top": {"bonds_to_the_slab_Å": {"Si2–Si(s)": [2.36, 2.37]}, "own_bonds_Å": {"F1–Si2": 2.17, "F1–H3": 1.02}, "bader_charge_e": 0.24, "bader_charges_e": {"F1": -0.75, "Si2": 0.45, "H3": 0.54}, "work_function_eV": {"clean": 4.58, "with_it": 4.74}, "largest_move_of_a_slab_atom_Å": 0.34, "wavenumbers_cm-1": "55i 64 84 238 247 282 595 704 2140", "structure_Å": "F1 0.00 0.00 2.37; Si2 0.64 1.92 1.61; H3 -0.34 -0.61 1.62; Si(s) -0.52 2.32 -0.42; Si(s) 2.33 1.33 0.07"}}, "doubts": ["Some of these results are doubtful; see the notes after them."], "notes_on_the_results": {"doubts": ["SiF* moves distant atoms of the slab by up to 0.43 Å, so its energy may include a change of the face itself."]}, "run_times": ["a search for a fragment's poses with the learned potential PET-MAD (86 atoms): 141 s on 16 vCPUs (AMD EPYC).", "a search for a step's saddles with the learned potential PET-MAD (87 atoms): 1,154 s on 16 vCPUs (AMD EPYC).", "rev-vdW-DF2 search for a saddle and its ends in our DFT code, with the learned potential PET-MAD choosing the steps, 2 runs (87 atoms): 300 to 408 s each on 16 vCPUs (AMD EPYC).", "rev-vdW-DF2 relaxation of a slab in our DFT code (84 atoms): 23 s on 16 vCPUs (AMD EPYC).", "rev-vdW-DF2 single point on a slab in our DFT code, with a search for lower electronic states, 3 runs (84 to 87 atoms): 16 to 186 s each on 16 vCPUs (AMD EPYC).", "r²SCAN+rVV10 single point on a slab in our DFT code, with a search for lower electronic states, 2 runs (84 to 87 atoms): 91 to 92 s each on 16 vCPUs (AMD EPYC).", "optB88-vdW single point on a slab in our DFT code, with a search for lower electronic states, 2 runs (84 to 87 atoms): 29 to 31 s each on 16 vCPUs (AMD EPYC).", "RPBE single point on a slab in our DFT code, with a search for lower electronic states, 2 runs (84 to 87 atoms): 25 to 41 s each on 16 vCPUs (AMD EPYC).", "searches for saddles and their ends with a learned potential, and not DFT (87 atoms): 23 s on one shared H100.", "rev-vdW-DF2 force constants of an adsorbate by finite differences in our DFT code (87 atoms): 154 s on 16 vCPUs (AMD EPYC)."]}